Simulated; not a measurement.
{"formula": "Fe3Al2Si3O12", "space_group": "Ia-3d", "property": "the elastic constants, and the bulk, shear and Young's moduli, in HSE06+D3", "method": {"name": "small strains in HSE06, starting from the crystal as relaxed in HSE06+D3", "program": "dft", "run_in": "HSE06+D3", "in_general": "The crystal is relaxed in HSE06, with D3 dispersion if its ground state is in HSE06+D3 or has layers, chains or molecules, and strained slightly along each independent direction, in its magnetic order. Each cell's atoms are relaxed on a coarse k-mesh, and r²SCAN's change of stress on a fine one corrects for that, except in magnetic, correlated or nearly gapless insulators. The moduli are Hill's means at 0 K. The DFT code relaxes the crystal and each strained cell's atoms, and gives the stresses. Our own scripts combine them and fit the constants."}, "caution": "Some of these results are doubtful; see the notes after them.", "structure": {"cell": {"a": 11.434}, "sites": [["Fe", "24c", 0.125, 0, 0.25], ["Al", "16a", 0, 0, 0], ["Si", "24d", 0.375, 0, 0.25], ["O", "96h", 0.0341, 0.05, 0.6526]], "relaxed_in": "HSE06+D3", "starting_structure": "a measured one from the Crystallography Open Database"}, "values": {"bulk_modulus_in_HSE06+D3_in_GPa": null, "shear_modulus_in_HSE06+D3_in_GPa": null, "Young's_modulus_in_HSE06+D3_in_GPa": null}, "notes_on_the_results": {"notes": ["There are no reliable elastic constants in HSE06+D3. A strained cell lies 0.6 meV per atom lower than it would if its stress were linear in the strain, so the stresses give no reliable elastic constants. That can happen where a strain lets an open shell's orbitals or spins settle into another state, or where the crystal is near an instability.", "A linear fit to the stresses all the same gives, in GPa, C₁₁ = 559, C₁₂ = 326, C₄₄ = 87.2 (atoms relaxed under strains of about 1%, averaged over magnetic domains). Hill's mean of those gives a bulk modulus of 404 GPa and a shear modulus of 97.9 GPa. These numbers may be far off, and don't count as results."], "on_the_method": {"caveats": ["D3's coefficients change steeply with this crystal's size, which may have given it a false cell, energy, modulus or magnetic order.", "Its ground state is ferrimagnetic by opposed spins, unequal in size or number, on sites that are all alike in the starting structure."]}}, "run_times": {"this_calculation": ["HSE06+D3 relaxation in a fixed cell for the elastic constants, 7 runs (80 atoms, 4 k-points, spin-polarised): from 2.7 min (6 steps) to 7.0 min (10 steps) on 32 vCPUs, summing to 36 min."]}}